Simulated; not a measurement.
{"formula": "BaIn2As2", "space_group": "P2/m", "property": "Seebeck coefficient against doping and temperature", "of": {"carriers": "electrons"}, "method": {"name": "Boltzmann equation at a constant relaxation time, on HSE06's bands with spin–orbit coupling, as our own script fitted them to its levels and r²SCAN's", "program": "The DFT code and BoltzTraP2 26.3.1", "known_error": "In our tests on 16 doped crystals with gaps under 1 eV in r²SCAN, it missed 66 measured coefficients by 20 μV/K in the median, and nine in ten by under 70. Our checks add no k-points between the lines that a note describes, so a value can occasionally be off by several times what they show, above all where many bands cross near an edge, as in a supercell."}, "notes": ["Each mass is that of one parabolic band with as many electrons and the same conductivity or Seebeck coefficient. Those are of the electrons alone, and count the undoped crystal's own among them.", "The values without an axis are for grains of all orientations side by side. In so low a symmetry the axes are the conductivity's principal ones, which are found anew at each doping and temperature.", "While one sign of carrier conducts, the coefficient depends on how the relaxation time changes with energy, and not on its length. The second set of values has scattering in proportion to the density of states, which in doped crystals missed measurements by more, nearly always falling short, and sometimes had the wrong sign.", "Doping only moves the Fermi level in the static crystal's bands, which is crude at 10²¹ per cm³. Phonon drag and polarons are left out, and whether the crystal can be so doped or so heated isn't calculated."], "caution": "Some of these results are doubtful; see the notes after them.", "values": {"net_doping_per_cm3": [1e+18, 1e+19, 1e+20, 1e+21], "seebeck_coefficient_microvolt_per_K": {"300 K": [-237, -87, -38, null], "600 K": [-336, -161, -79, null], "900 K": [-378, -231, -126, null]}, "seebeck_coefficient_with_scattering_by_density_of_states_microvolt_per_K": {"300 K": [-183, -43, 6, null], "600 K": [-267, -91, 10, null], "900 K": [-314, -138, -4, null]}, "seebeck_coefficient_by_axis_microvolt_per_K": {"best conducting": {"300 K": [-241, -91, -38, null], "600 K": [-342, -168, -82, null], "900 K": [-397, -240, -134, null]}, "second": {"300 K": [-235, -86, -35, null], "600 K": [-332, -157, -67, null], "900 K": [-357, -219, -101, null]}, "third": {"300 K": [-230, -79, -51, null], "600 K": [-325, -152, -99, null], "900 K": [-375, -235, -158, null]}}, "conductivity_over_relaxation_time_1e18_per_ohm_m_s": {"300 K": [0.22, 1.9, 11, null], "600 K": [0.19, 1.7, 11, null], "900 K": [0.17, 1.4, 9.6, null]}, "conductivity_over_relaxation_time_by_axis_1e18_per_ohm_m_s": {"best conducting": {"300 K": [0.28, 2.6, 17, null], "600 K": [0.26, 2.4, 16, null], "900 K": [0.24, 2.1, 15, null]}, "second": {"300 K": [0.27, 2.3, 12, null], "600 K": [0.23, 2.0, 12, null], "900 K": [0.2, 1.7, 10, null]}, "third": {"300 K": [0.1, 0.8, 4.0, null], "600 K": [0.081, 0.7, 4.2, null], "900 K": [0.071, 0.59, 4.1, null]}}, "undoped_seebeck_coefficient_microvolt_per_K": {"300 K": -530, "600 K": -299, "900 K": -206}, "undoped_seebeck_coefficient_with_scattering_by_density_of_states_microvolt_per_K": {"300 K": -1052, "600 K": -556, "900 K": -375}, "undoped_seebeck_coefficient_by_axis_microvolt_per_K": {"best conducting": {"300 K": -222, "600 K": -152, "900 K": -94}, "second": {"300 K": -846, "600 K": -433, "900 K": -302}, "third": {"300 K": -707, "600 K": -383, "900 K": -270}}, "undoped_conductivity_over_relaxation_time_1e18_per_ohm_m_s": {"300 K": 2e-06, "600 K": 0.0039, "900 K": 0.061}, "undoped_conductivity_over_relaxation_time_by_axis_1e18_per_ohm_m_s": {"best conducting": {"300 K": 2.9e-06, "600 K": 0.0053, "900 K": 0.08}, "second": {"300 K": 2.3e-06, "600 K": 0.0047, "900 K": 0.077}, "third": {"300 K": 9.4e-07, "600 K": 0.0017, "900 K": 0.025}}, "undoped_carriers_of_each_sign_per_cm3": {"300 K": 6700000000000.0, "600 K": 1.5e+16, "900 K": 2.9e+17}, "fermi_level_above_the_conduction_band_bottom_eV": {"300 K": [0.0, 0.11, 0.37, null], "600 K": [-0.07, 0.08, 0.34, null], "900 K": [-0.16, 0.03, 0.3, null]}, "conductivity_mass_in_electron_masses": {"300 K": [0.13, 0.15, 0.25, null], "600 K": [0.15, 0.17, 0.26, null], "900 K": [0.18, 0.2, 0.29, null]}, "seebeck_mass_in_electron_masses": {"300 K": [0.13, 0.14, 0.28, null], "600 K": [0.15, 0.16, 0.29, null], "900 K": [0.18, 0.19, 0.34, null]}, "highest_power_factor_over_relaxation_time_1e10_W_per_m_K2_s": {"300 K": 2.6, "600 K": 12, "900 K": 28}, "doping_at_that_power_factor_per_cm3": {"300 K": 2e+20, "600 K": 3e+20, "900 K": 4e+20}, "seebeck_coefficient_at_that_power_factor_microvolt_per_K": {"300 K": -35, "600 K": -73, "900 K": -105}, "with_a_coefficient_of_at_least_100_microvolt_per_K": {"highest_power_factor_over_relaxation_time_1e10_W_per_m_K2_s": {"300 K": 1.6, "600 K": 4.9}, "doping_at_that_power_factor_per_cm3": {"300 K": 4e+18, "600 K": 3e+19}, "seebeck_coefficient_at_that_power_factor_microvolt_per_K": {"300 K": -130, "600 K": -101}}, "gap_of_these_bands_eV": 0.67}, "structure": {"cell": {"a": 10.304, "b": 4.31, "c": 13.369, "beta": 95.61}, "sites": [["Ba", "1a", 0, 0, 0], ["Ba", "1g", 0.5, 0, 0.5], ["Ba", "2n", 0.1855, 0.5, 0.2859], ["In", "2m", 0.1157, 0, 0.569], ["In", "2m", 0.3936, 0, 0.0582], ["In", "2n", 0.2023, 0.5, 0.833], ["In", "2n", 0.4125, 0.5, 0.7231], ["As", "2m", 0.0558, 0, 0.7639], ["As", "2m", 0.4274, 0, 0.2611], ["As", "2n", 0.2333, 0.5, 0.0347], ["As", "2n", 0.2702, 0.5, 0.5376]], "relaxed_in": "r²SCAN+rVV10", "starting_structure": "a calculated one from the Open Quantum Materials Database"}, "ground_state": {"method": "r²SCAN+rVV10", "program": "dft", "energy_above_hull_meV_per_atom": 0, "magnetic_order": "none"}, "notes_on_the_results": {"notes": ["The bands are r²SCAN's, corrected by a fit to HSE06's own levels at 34 k-points. Near the edges the fit misses a point that is left out of it by about 3 meV, on average.", "The bands have a gap of 0.67 eV, against a gap of 0.49 eV in r²SCAN with spin–orbit coupling. HSE06 was made self-consistent on a thin k-mesh, which can widen a narrow gap by about 0.05 eV.", "The sums count the calculated bands' states within 1.2 eV of the band edges, with BoltzTraP2's limit on the Fermi function's argument (fd._FD_XMAX) set to 60. For the second set, our script finds the mean squared velocity at each energy in bins of 0.005 meV, on up to eight randomly shifted k-meshes.", "BoltzTraP2 interpolated the bands from 914 k-points that symmetry leaves distinct, and misses further points near the edges by about 1 meV. The crystal's lattice planes lie up to 13.3 Å apart, so each k-point near a band edge was put on a line of 16 across the zone, at right angles to those planes. As a check, the sums were repeated with lines of half as many, and with a Fourier series that is smoother from one line to the next, each time with other random shifts. That changes the given tables of Seebeck coefficients and conductivities by 1% or less, with a coefficient's size taken as at least 86 μV/K and at most 500.", "The undoped crystal's own electrons and holes change the coefficient by 10 μV/K or more up to 10¹⁸ per cm³ at 900 K, and the second set's often at heavier doping and lower temperature too. Those values hang on the gap, and on giving electrons and holes the same relaxation time.", "The undoped values hang on the gap, and the coefficient above all on the assumption that electrons and holes have the same relaxation time. At 300 and 600 K they hold only for a perfect crystal, since a real one's defects can outnumber so few carriers.", "A null Seebeck coefficient at one doping is where the Fermi level would lie over 0.5 eV beyond the gap, which wasn't calculated.", "The highest power factor is sought among the dopings of 10¹⁷ to 10²¹ per cm³ that give the coefficient the carriers' own sign, and leave the Fermi level within 0.5 eV of the gap. At 300, 600 and 900 K it is still rising at one of those limits. At 300 and 600 K its coefficient is under 100 μV/K in size, so the carriers' own conduction of heat would leave a poor thermoelectric.", "The remaining notes are on the crystal's structure and ground state.", "In r²SCAN+rVV10, a gap as narrow as this crystal's is often half the real one, or less."]}, "run_times": {"this_property": ["r²SCAN single point (20 atoms, 20 k-points): 22 s on 4 vCPUs (AMD EPYC).", "r²SCAN single point (20 atoms, 72 k-points): 13 s on 16 vCPUs (AMD EPYC).", "r²SCAN single point with band energies, 2 runs (20 atoms, 48 k-points): 15 s (bands at 17 k-points) and 23 s (bands at 83 k-points) on 16 vCPUs (AMD EPYC).", "r²SCAN+SOC single point with band energies, 8 runs (20 atoms, 36 k-points): from 31 s (bands at 5 k-points) to 83 s (bands at 57 k-points) on 16 vCPUs (AMD EPYC), summing to 9.2 min.", "Gaussian-process model of a hybrid's correction to the bands, 3 runs: 1 to 2 s each on 4 vCPUs (Intel Xeon), summing to 4 s.", "HSE06+SOC single point with band energies, 5 runs (20 atoms, 6 k-points, bands at 6 k-points, light settings): 88 s to 2.6 min each on 32 vCPUs, summing to 9.4 min.", "r²SCAN+SOC single point with band energies, 12 runs (20 atoms, 36 k-points): from 92 s to 4.7 min (both of those: bands at 55 k-points) on 16 vCPUs (Intel Xeon), summing to 26 min.", "BoltzTraP2, band interpolation and Boltzmann transport, 3 runs (20 atoms, 12 bands): from 14 s (546 irreducible k-points) to 31 s (914 irreducible k-points) on 4 vCPUs (AMD EPYC), summing to 64 s.", "Together these used 15 vCPU-hours."]}}